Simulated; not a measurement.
{"formula": "CsBrO4", "space_group": "I4_1/amd", "property": "spin–orbit splittings at the band edges", "method": {"name": "r²SCAN with spin–orbit coupling", "program": "dft", "known_error": "In our tests on 11 semiconductors with no atom heavier than tellurium, r²SCAN's split-off energies were typically 5% under the measured ones (in Carrier and Wei, arXiv:cond-mat/0403409), while its gaps are usually too narrow, and its spin splittings have had only one test against measurement (Sakano et al., arXiv:1205.3005)."}, "notes": ["The bands, and so the gap, were made self-consistent with spin–orbit coupling, with no atom moved.", "The crystal has an inversion, which with time reversal keeps every level twofold, so no band's spins are split.", "The remaining notes are on the crystal's structure and ground state.", "The gap in r²SCAN is typically 20 to 30% too narrow, by our tests."], "values": {"r²SCAN_gap_without_the_coupling_eV": 4.22, "r²SCAN_gap_with_the_coupling_eV": 4.23, "valence_top_at": "Γ", "conduction_bottom_at": "Γ", "valence_spin_splitting_meV": 0, "valence_spin_splitting_coefficient_α_eV_Å": 0, "conduction_spin_splitting_meV": 0, "conduction_spin_splitting_coefficient_α_eV_Å": 0}, "structure": {"origin_choice": 2, "cell": {"a": 5.74, "c": 14.746}, "sites": [["Cs", "4a", 0, 0.75, 0.125], ["Br", "4b", 0, 0.25, 0.375], ["O", "16h", 0, 0.0172, 0.3126]], "relaxed_in": "r²SCAN", "starting_structure": "a measured one from the Crystallography Open Database"}, "ground_state": {"method": "r²SCAN", "program": "dft", "energy_above_hull_meV_per_atom": 256, "magnetic_order": "none"}, "notes_on_the_results": {"notes": ["Without the coupling, neither edge is a threefold level that lies clear of the other bands, so no split-off energy is given."]}, "run_times": {"this_property": ["r²SCAN+SOC single point with band energies (12 atoms, 36 k-points, with a search for the band edges over many further k-points): 10 s on 16 vCPUs (AMD EPYC)."]}}